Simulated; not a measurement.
{"formula": "KY(TeO3)2", "space_group": "Pnma", "property": "the band gap in LAK, TASK, mTASK or HLE17, semilocal stand-ins for a hybrid", "method": {"name": "a meta-GGA made for gaps, starting from the crystal as relaxed in r²SCAN", "program": "VASP 6.6.1", "settings": {"functional": "LAK"}, "run_in": "LAK", "in_general": "Each meta-GGA is self-consistent on the ground state's structure and magnetic order, without spin–orbit coupling. Against measured gaps, our mean signed errors for s–p semiconductors and for insulators over 4.5 eV were: TASK +0.1 and −0.5 eV, mTASK +0.4 and +0.5, LAK −0.2 and −2.4, HLE17 −0.3 and −1.7, and r²SCAN −0.6 and −2.5. All were low for oxides with empty d shells, and TASK averaged −0.7 in oxides and fluorides. VASP gives the levels, and our own scripts find the band edges. Any check in GPAW calls Libxc through a wrapper of our own for LAK and HLE17, and makes some of its PAW files afresh."}, "structure": {"cell": {"a": 13.617, "b": 6.013, "c": 8.601}, "sites": [["K", "4c", 0.1277, 0.25, 0.002], ["Y", "4c", 0.4086, 0.25, 0.7882], ["Te", "4c", 0.1975, 0.25, 0.5055], ["Te", "4c", 0.4205, 0.25, 0.2205], ["O", "4c", 0.3318, 0.25, 0.5534], ["O", "4c", 0.4791, 0.25, 0.0242], ["O", "8d", 0.0099, 0.5135, 0.8065], ["O", "8d", 0.2012, 0.0106, 0.368]], "relaxed_in": "r²SCAN", "starting_structure": "a measured one from the Crystallography Open Database"}, "values": {"band_gap_in_LAK_in_eV": 3.53, "excess_of_the_least_direct_gap_over_the_band_gap_in_LAK_in_eV": 0}, "notes_on_the_results": {"notes": ["Band gap in LAK, by VASP, on the structure that r²SCAN gave: 3.53 eV, direct, at Γ.", "Band gap in r²SCAN itself, by our DFT code in the ground state: 3.45 eV, direct, at Γ."]}, "run_times": {"this_calculation": ["VASP, LAK ground state and band-edge search (40 atoms, 18 k-points): 44 min on 16 vCPUs (AMD EPYC)."]}}